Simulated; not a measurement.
{"formula": "K4Ge(P2S6)2", "space_group": "C2/c", "property": "band gap under pressure", "method": {"name": "r²SCAN+rVV10, from cells of slightly less and more volume with the shape and atoms relaxed, at 0 K", "program": "dft", "known_error": "In our tests of r²SCAN on nine mostly stiff crystals without moments, the gap's dE/d ln V was on average 1.0 eV from the measured one and its dE/dP 7 meV per GPa, though a soft crystal's error per GPa can be many times that."}, "notes": ["The remaining notes are on the crystal's structure and ground state.", "The gap in r²SCAN+rVV10 is typically 20 to 30% too narrow, by our tests."], "values": {"gap_slope_with_pressure_meV_per_GPa": -90.8, "gap_slope_with_log_volume_eV": 1.41, "least_direct_gap_slope_with_log_volume_eV": 1.45, "hydrostatic_bulk_modulus_GPa": 15.5}, "structure": {"cell": {"a": 11.992, "b": 7.764, "c": 23.176, "beta": 99.81}, "sites": [["K", "8f", 0.0972, 0.0883, 0.1857], ["K", "8f", 0.1845, 0.4766, 0.545], ["Ge", "4e", 0, 0.541, 0.25], ["P", "8f", 0.0963, 0.2844, 0.8748], ["P", "8f", 0.1494, 0.437, 0.3839], ["S", "8f", 0.0409, 0.2999, 0.4199], ["S", "8f", 0.0678, 0.323, 0.6789], ["S", "8f", 0.0789, 0.2067, 0.9532], ["S", "8f", 0.1444, 0.3748, 0.2918], ["S", "8f", 0.1915, 0.1484, 0.8289], ["S", "8f", 0.1906, 0.0686, 0.5777]], "relaxed_in": "r²SCAN+rVV10", "starting_structure": "a measured one from the Crystallography Open Database"}, "ground_state": {"method": "r²SCAN+rVV10", "program": "dft", "energy_above_hull_meV_per_atom": 0, "band_gap_eV": 2.44, "magnetic_order": "none"}, "notes_on_the_results": {"notes": ["With 2% less and more volume (steps of 0.02 in ln V), and the shape and atoms relaxed, the pressure changes by +0.33 and −0.29 GPa, which is a bulk modulus of 15.5 GPa. Each 1% of volume changes a by 0.43%, b by 0.41% and c by 0.19%, and the angles too.", "The r²SCAN+rVV10 gap changes by −28 meV when squeezed and by +28 meV when stretched, so dE/d ln V is 1.41 eV and dE/dP is −90.8 meV per GPa.", "The least direct gap changes by −29 meV when squeezed and by +29 meV when stretched, so its dE/d ln V is 1.45 eV and its dE/dP is −93.3 meV per GPa."]}, "run_times": {"this_property": ["r²SCAN+rVV10 relaxation in a fixed cell, 7 runs (42 atoms, 48 k-points): from 23 s (1 step) to 91 s (7 steps) on 16 vCPUs (AMD EPYC), summing to 7.4 min.", "r²SCAN+rVV10 single point with band energies, 3 runs (42 atoms, 12 k-points): from 21 s (bands at 18 k-points) to 33 s (bands at 30 k-points) on 16 vCPUs (AMD EPYC), summing to 81 s.", "Together these used 2.3 vCPU-hours."]}}